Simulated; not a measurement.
{"formula": "Nb5W4Mo", "space_group": "P4/mmm", "property": "relaxed structure and formation energy", "method": {"name": "r²SCAN", "program": "our DFT code", "known_error": "On alloys and other crystals with few anions or none in our tests, it missed measured formation enthalpies by 0.05 eV per atom and volumes by 1.5% on average. Its competing phases and elements may have used any of our builds. Put on one zero, their energies agreed within 0.13 meV per atom in nine of ten, but about one magnetic run in fifty ended in another state."}, "notes": ["A learned potential took the relaxation's first steps, and DFT finished it. No distortion of lower symmetry was looked for, except any that an order of spins or orbitals brings, so the crystal may be unstable against one.", "The values with spin–orbit coupling rest on a further run, with no atom moved. All the others leave it out. In our tests on six compounds, our DFT code and VASP differed by 0.01 eV per atom on average in the coupling's effect on the formation energy.", "The hull is built from a list of measured and predicted phases of these elements, in the same method. Most of those were relaxed by a learned potential and then loosely by DFT, which in a few left the potential's cell as it was.", "In our tests the cohesive energies of 22 transition metals missed by 0.4 eV per atom on average, and a compound carries its elements' errors in proportion.", "The states at the Fermi level are averaged over about 0.1 eV.", "A label such as Nb1 counts that element's sites, in the structure's order.", "The formation energy is relative to bcc Nb, bcc W and bcc Mo.", "Our list of phases has no other structure of this formula, so none was compared."], "structure": {"cell": {"a": 3.224, "c": 16.143}, "sites": [["Nb", "1a", 0, 0, 0], ["Nb", "2g", 0, 0, 0.2003], ["Nb", "2g", 0, 0, 0.4007], ["W", "2h", 0.5, 0.5, 0.1], ["W", "2h", 0.5, 0.5, 0.3002], ["Mo", "1d", 0.5, 0.5, 0.5]], "relaxed_in": "r²SCAN", "before_relaxation": {"source": "a calculated one from the Alexandria database", "space_group": "P4/mmm", "cell": {"a": 3.241, "c": 16.192}, "sites": [["Nb", "1a", 0, 0, 0], ["Nb", "2g", 0, 0, 0.2004], ["Nb", "2g", 0, 0, 0.4006], ["W", "2h", 0.5, 0.5, 0.1001], ["W", "2h", 0.5, 0.5, 0.3004], ["Mo", "1d", 0.5, 0.5, 0.5]]}}, "values": {"formation_energy_eV_per_atom": -0.051, "energy_above_hull_meV_per_atom": 23, "cohesive_energy_eV_per_atom": 7.02, "band_gap_eV": 0.0, "states_at_fermi_level_per_eV_per_atom": 0.58, "unenhanced_sommerfeld_coefficient_mJ_per_K2_per_mol_of_atoms": 1.36, "density_g_per_cm3": 12.83, "volume_Å3_per_atom": 16.78, "magnetic_order": "none", "formation_energy_with_spin_orbit_eV_per_atom": -0.04, "band_gap_with_spin_orbit_eV": 0.0, "states_at_fermi_level_with_spin_orbit_per_eV_per_atom": 0.57, "dimensions_of_bonding": 3, "is_polar": false, "nearest_neighbours_Å": {"Nb–Mo": 2.79, "Nb–W": 2.79}, "neighbours": {"Nb1": "8 W at 2.79 Å and 6 Nb (4 at 3.22 and 2 at 3.23 Å)", "Nb2": "8 W (4 at 2.79 and 4 at 2.80 Å) and 6 Nb (4 at 3.22 and 2 at 3.23 Å)", "Nb3": "4 Mo at 2.79 Å, 4 W at 2.80 Å and 6 Nb (1 at 3.21, 4 at 3.22 and 1 at 3.23 Å)", "W1": "8 Nb (4 at 2.79 and 4 at 2.80 Å) and 6 W (4 at 3.22 and 2 at 3.23 Å)", "W2": "8 Nb (4 at 2.79 and 4 at 2.80 Å), 5 W (4 at 3.22 and 1 at 3.23 Å) and 1 Mo at 3.23 Å", "Mo": "8 Nb at 2.79 Å, 4 Mo at 3.22 Å and 2 W at 3.23 Å"}, "lowest_mixture_of_other_formulas": [{"formula": "NbW", "space_group": "Fd-3m", "share_of_atoms": 0.764, "formation_energy_eV_per_atom": -0.058, "structure_is_from": "OQMD"}, {"formula": "Nb5Mo4", "space_group": "P-3m1", "share_of_atoms": 0.164, "formation_energy_eV_per_atom": -0.125, "structure_is_by_analogy": true}, {"formula": "Nb3W2Mo3", "space_group": "Immm", "share_of_atoms": 0.073, "formation_energy_eV_per_atom": -0.117, "structure_is_by_analogy": true}], "energy_above_that_mixture_meV_per_atom": 23}, "notes_on_the_results": {"notes": ["No lower state came from starting with parallel or opposed spins."]}, "run_times": {"relaxation_and_ground_state": ["The learned potential PET-MAD, first guess at the structure, which DFT may not use (10 atoms): 9 s on 4 vCPUs (Intel Xeon).", "Our DFT code, r²SCAN single point, 9 runs (10 atoms): from 7 s (50 k-points, spin-polarised) to 25 s (256 k-points, spin-polarised, light settings) on 4 vCPUs (AMD EPYC), summing to 2.5 min.", "Our DFT code, r²SCAN single point, 2 runs (20 atoms, 128 k-points, spin-polarised, light settings): 11 to 13 s each on 16 vCPUs (AMD EPYC).", "Our DFT code, r²SCAN relaxation, 2 runs (10 atoms): 8 s (256 k-points, 6 steps) and 10 s (512 k-points, 4 steps) on 16 vCPUs (AMD EPYC).", "Our DFT code, r²SCAN single point with band energies (10 atoms, 288 k-points, bands at 145 k-points): 11 s on 16 vCPUs (AMD EPYC).", "Our DFT code, r²SCAN single point with density of states (10 atoms, 162 k-points, 1,296-point k-mesh for the density of states): 18 s on 4 vCPUs (AMD EPYC).", "Our DFT code, r²SCAN+SOC single point with density of states (10 atoms, 162 k-points, 1,296-point k-mesh for the density of states): 29 s on 16 vCPUs (AMD EPYC).", "Together these used 34 vCPU-minutes."]}}